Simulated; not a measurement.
{"reaction": "SnH3(NEtMe) → SnH3 + NEtMe", "what": "Loss of NEtMe from (ethylmethylamido)trihydridotin as a radical, in the gas", "ligands": {"NEtMe": "ethylmethylamido"}, "about": "Each species is calculated as one uncharged molecule in vacuum, in its lowest form found, whatever its form in a real solid, liquid or vapour. Molecules are chosen to fill series, and some have never been made.", "series": ["Loss of NEtMe from MH3(NEtMe) as a radical, in the gas", "Loss of X from SnH3X as a radical, in the gas", "Loss of NEtMe from Sn(NEtMe)Z3 as a radical, in the gas"], "method": {"program": "The DFT code, in Gaussian basis sets, with all electrons and scalar relativity (X2C).", "structures": "Shapes, conformers and spins were searched with the learned potential OrbMol-v2. The lowest few of each spin were then relaxed in PBE0-D3(BJ), which also gave the harmonic vibrations. That used x2c-TZVPPall on C and H, and the energies' basis on other atoms.", "energies": "Single points on those structures, each with a search for lower electronic states, in x2c-TZVPPall (quadruple zeta from K on) with added diffuse functions, and with no counterpoise correction. Open shells are unrestricted, and so is a singlet where that lowers it. Each species has the spin that is lowest in ωB97M-V, which is the main method. ωB97M(2) is a double hybrid.", "CCSD(T)": "On restricted Hartree–Fock orbitals, in x2c-TZVPPall, plus MP2's change on going to x2c-QZVPPall with added diffuse functions. Hf to Hg instead have cc-pwCVTZ-PP and cc-pwCVQZ-PP, with core potentials. The valence is correlated, with any shells just under it, and the rest is frozen. It isn't extrapolated to a complete basis.", "thermal_terms": "An ideal gas at 1 bar, of rigid rotors with PBE0-D3(BJ)'s unscaled harmonic vibrations. The entropy of modes under about 100 cm⁻¹ is damped by Grimme's formula. Only one conformer counts, so entropies and free energies of floppy molecules are rough. All the methods share these terms, and the spin–orbit shift.", "charges_and_bond_orders": "Intrinsic charges and spin populations come from the DFT code's own form of intrinsic atomic orbitals, and bond orders are Wiberg–Mayer indices in similar orbitals.", "spin_orbit_coupling": "Its shift is that of self-consistent two-component PBE0, in a triple-zeta basis with spin–orbit core potentials on heavy atoms. A light degenerate radical has its first-order lowering instead, and a free F, Cl or Br atom has its hydride's shift plus that lowering (an atom's from the DFT code's built-in PBE atom)."}, "check_against_measurements": "This reaction counts as unchecked, as the check had too few cases like it. On 36 measured main-group bond enthalpies (nearly all to H, halogens or alkyls, and none of them to Ga or In), ωB97M-V is off by a mean of 10 kJ/mol (3.1%), and passes the marks that were set beforehand.", "check_of_the_search": "Of 139 random reactions that were searched again, with 2.5 times the effort and other random starts, 0 of 263 species and 2 of 32 saddles came out over 4 kJ/mol lower. The largest fall in a barrier was 41 kJ/mol (13%). The reaction enthalpies moved by a mean of 0.1 kJ/mol (0.04%). That leaves out 1 whose repeat hadn't ended.", "products_less_reactants": {"enthalpy_at_298_K_kJ_per_mol": {"ωB97M-V": 247.2, "PBE0-D3(BJ)": 235.4, "r²SCAN-D4": 221.4, "ωB97M(2)": 256.8, "CCSD(T)": 256.1}, "agreement": "The 5 values agree on its sign. They span 35 kJ/mol, or 14% of ωB97M-V's.", "its_parts_kJ_per_mol": {"ωB97M-V electronic energy": 260.9, "spin–orbit shift": -0.4, "PBE0-D3(BJ) zero-point energy": -17.5, "heating to 298 K": 4.1}, "PBE0-D3(BJ)_entropy_at_298_K_J_per_mol_K": 172, "ωB97M-V_Gibbs_energy_at_1_bar_kJ_per_mol": {"298 K": 196, "500 K": 161, "700 K": 128}, "D3(BJ)_dispersion's_part_of_PBE0's_value_kJ_per_mol": 12.6}, "the_broken_bond_in_PBE0-D3(BJ)": {"ligand": "NEtMe", "distances_Å": {"Sn–N": 2.04}, "bond_order": 0.82, "relaxed_force_constant_N_per_m": 255, "ligand's_intrinsic_charge_e": -0.36, "ligand's_Bader_charge_e": -0.53, "electronic_energy_to_part_the_unrelaxed_fragments_kJ_per_mol": 252, "their_relaxation_afterwards_kJ_per_mol": {"the rest": 0, "the ligand": -3}}, "ceilings_on_the_rate": {"method": "A rough ceiling, as no path was searched: the equilibrium constant, times the rate at which the two products would rejoin if every collision of hard spheres 5 Å across did so, and at most kT/h. A barrier to rejoining, a change of spin or the need to line up makes the real rate lower, perhaps by powers of ten. It's the forward rate alone, in the high-pressure limit, so a small molecule at a reactor's pressure can be far slower, and a surface far faster. The rates aren't checked against measurements, and an error of 10 kJ/mol changes one 8-fold at 300 °C. The methods share their entropies, whose error can be tenfold too, and isn't in the spread.", "200 °C": {"log10_of_the_rate_per_s": {"ωB97M-V": -8.5, "PBE0-D3(BJ)": -7.2, "r²SCAN-D4": -5.7, "ωB97M(2)": -9.6, "CCSD(T)": -9.5}, "spread_across_methods_in_powers_of_ten": 3.9, "in_ωB97M-V": {"set_by": "the products' parting", "ΔH_kJ_per_mol": 246, "log10_of_the_prefactor_of_exp(−ΔH/RT)_per_s": 18.7}}, "300 °C": {"log10_of_the_rate_per_s": {"ωB97M-V": -3.8, "PBE0-D3(BJ)": -2.8, "r²SCAN-D4": -1.5, "ωB97M(2)": -4.7, "CCSD(T)": -4.6}, "spread_across_methods_in_powers_of_ten": 3.2, "in_ωB97M-V": {"set_by": "the products' parting", "ΔH_kJ_per_mol": 245, "log10_of_the_prefactor_of_exp(−ΔH/RT)_per_s": 18.5}}, "400 °C": {"log10_of_the_rate_per_s": {"ωB97M-V": -0.5, "PBE0-D3(BJ)": 0.4, "r²SCAN-D4": 1.5, "ωB97M(2)": -1.3, "CCSD(T)": -1.2}, "spread_across_methods_in_powers_of_ten": 2.8, "in_ωB97M-V": {"set_by": "the products' parting", "ΔH_kJ_per_mol": 244, "log10_of_the_prefactor_of_exp(−ΔH/RT)_per_s": 18.4}}}, "species": [{"species": "SnH3(NEtMe)", "name": "(ethylmethylamido)trihydridotin", "formula": "C3H11NSn", "spin": "singlet", "starts_relaxed": {"by the learned potential": 24, "by DFT, until clearly higher": 3}, "in_PBE0-D3(BJ)": {"bonds_to_the_centre": [{"ligand": "H", "count": 2, "distances_Å": {"Sn–H": 1.706}, "bond_order": 0.94, "relaxed_force_constant_N_per_m": 221, "ligand's_intrinsic_charge_e": -0.14}, {"ligand": "H", "count": 1, "distances_Å": {"Sn–H": 1.721}, "bond_order": 0.9, "relaxed_force_constant_N_per_m": 207, "ligand's_intrinsic_charge_e": -0.17}, {"ligand": "NEtMe", "count": 1, "distances_Å": {"Sn–N": 2.04}, "bond_order": 0.82, "relaxed_force_constant_N_per_m": 255, "ligand's_intrinsic_charge_e": -0.36}], "angles_degrees": {"H–Sn–H": [110, 111], "H–Sn–N": [104, 109, 111]}, "centre's_charge_e": {"intrinsic": 0.81, "Bader": 1.59}, "dipole_moment_D": 0.41, "highest_filled_level_eV": -6.05, "orbital_gap_eV": 5.77, "zero_point_energy_kJ_per_mol": 341.4, "entropy_at_298_K_J_per_mol_K": 382, "strongest_harmonic_infrared_bands_[cm⁻¹,km/mol]": [[690, 218], [711, 113], [1886, 174], [1949, 271], [2942, 111]], "atoms_Å": "Sn 0.000 0.000 0.000; H -0.791 -0.536 -1.413; H -1.088 0.768 1.068; H 0.781 -1.325 0.772; C 2.272 0.178 -2.382; C 2.538 1.090 -1.204; N 1.337 1.461 -0.488; C 1.626 2.412 0.563; H 1.901 -0.802 -2.065; H 3.191 0.003 -2.943; H 1.534 0.618 -3.055; H 3.285 0.619 -0.539; H 3.008 2.014 -1.569; H 0.712 2.708 1.080; H 2.068 3.319 0.133; H 2.336 2.036 1.319"}}, {"species": "SnH3", "name": "tin trihydride", "formula": "H3Sn", "spin": "doublet", "⟨S²⟩_in_ωB97M-V": 0.751, "starts_relaxed": {"by the learned potential": 16, "by DFT, until clearly higher": 3}, "in_PBE0-D3(BJ)": {"bonds_to_the_centre": [{"ligand": "H", "count": 3, "distances_Å": {"Sn–H": 1.716}, "bond_order": 0.96, "relaxed_force_constant_N_per_m": 209, "ligand's_intrinsic_charge_e": -0.13}], "angles_degrees": {"H–Sn–H": [110]}, "centre's_charge_e": {"intrinsic": 0.38, "Bader": 1.01}, "centre's_intrinsic_spin_population": 0.93, "dipole_moment_D": 0.27, "highest_filled_level_eV": -6.13, "orbital_gap_eV": 3.09, "zero_point_energy_kJ_per_mol": 46.1, "entropy_at_298_K_J_per_mol_K": 240, "strongest_harmonic_infrared_bands_[cm⁻¹,km/mol]": [[632, 93], [697, 132], [1870, 29], [1907, 440]], "atoms_Å": "Sn 0.000 0.000 0.000; H 1.246 -0.914 -0.747; H 0.474 1.646 0.113; H -0.314 -0.622 1.568"}}, {"species": "NEtMe", "name": "ethylmethylaminyl radical", "formula": "C3H8N", "smiles": "CC[N]C", "spin": "doublet", "⟨S²⟩_in_ωB97M-V": 0.754}], "run_times": ["search over shapes, conformers and spins, with the learned potential OrbMol-v2, 3 runs (4 to 16 atoms): 18 to 54 s each on 4 vCPUs (AMD EPYC, Intel Xeon).", "PBE0-D3(BJ) relaxations and vibrations, in the DFT code (16 atoms): 199 s on 8 vCPUs (AMD EPYC).", "single points in four functionals, with PBE0's charges and bond orders, in the DFT code (16 atoms): 96 s on 8 vCPUs (AMD EPYC).", "PBE0-D3(BJ) relaxations and vibrations, in the DFT code, 2 runs (4 to 12 atoms): 32 to 40 s each on 4 vCPUs (AMD EPYC).", "single points in four functionals, with PBE0's charges and bond orders, in the DFT code, 2 runs (4 to 12 atoms): 15 to 47 s each on 4 vCPUs (AMD EPYC).", "PBE0 single points without and with spin–orbit coupling, in the DFT code, 3 runs (4 to 16 atoms): 5 to 33 s each on 4 vCPUs (AMD EPYC).", "CCSD(T) in a triple-zeta basis, and MP2 in a quadruple-zeta one, in the DFT code (16 atoms): 86 s on 16 vCPUs (AMD EPYC).", "CCSD(T) in a triple-zeta basis, and MP2 in a quadruple-zeta one, in the DFT code (4 atoms): 10 s on 4 vCPUs (AMD EPYC).", "CCSD(T) in a triple-zeta basis, and MP2 in a quadruple-zeta one, in the DFT code (12 atoms): 94 s on 8 vCPUs (AMD EPYC).", "PBE0-D3(BJ) single points of the two unrelaxed fragments, in the DFT code (4 atoms): 11 s on 4 vCPUs (AMD EPYC)."]}